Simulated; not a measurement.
{"formula": "SrIn2I4", "space_group": "C2/m", "property": "band gap", "method": {"name": "HSE06, without phonons or spin–orbit coupling, but for the values that name the coupling", "program": "dft", "known_error": "In our tests on 31 oxides and halides of Zn, Cd, Ga, In, Ge, Sn or Sb, HSE06's gap was nearly always narrower than the measured one, by 0.55 eV on average."}, "notes": ["HSE06's band edges were sought on its k-mesh, at points where the ground state's bands lie at or near their edges, and where its own levels pointed to a narrower gap. So a place that symmetry doesn't fix is usually taken from those bands, and is only rough.", "The change that spin–orbit coupling makes to the gap is from HSE06 made self-consistent with it.", "Coordinates of k are in the reciprocal axes of the conventional cell."], "values": {"band_gap_eV": 2.78, "gap_type": "indirect", "valence_top_at": "Γ", "conduction_bottom_at": "zone-boundary point k = (1, 0, −0.5)", "least_direct_gap_eV": 2.98, "least_direct_gap_at": "near k = (0.37, 0, −0.27)", "band_gap_with_spin_orbit_eV": 2.72, "least_direct_gap_with_spin_orbit_eV": 2.91}, "structure": {"cell": {"a": 15.243, "b": 4.735, "c": 10.354, "beta": 128.53}, "sites": [["Sr", "2a", 0, 0, 0], ["In", "4i", 0.4108, 0, 0.302], ["I", "4i", 0.0856, 0, 0.3746], ["I", "4i", 0.324, 0, 0.9203]], "relaxed_in": "r²SCAN+rVV10", "starting_structure": "a calculated one from the Alexandria database"}, "ground_state": {"method": "r²SCAN+rVV10", "program": "dft", "energy_above_hull_meV_per_atom": 40, "band_gap_eV": 2.45, "band_gap_with_spin_orbit_eV": 2.39, "magnetic_order": "none"}, "run_times": {"this_property": ["HSE06 single point with band energies, 2 runs (7 atoms): 17 s (24 k-points, bands at 2 k-points) and 30 s (45 k-points, bands at 7 k-points) on 16 vCPUs (Intel Xeon).", "HSE06+SOC single point with band energies (7 atoms, 24 k-points, bands at 2 k-points): 2.5 min on 16 vCPUs (Intel Xeon).", "Together these used 53 vCPU-minutes."]}}